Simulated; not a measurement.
{"formula": "Zn2Ga3Al", "space_group": "Cmmm", "property": "Bader charges", "method": {"name": "r²SCAN, with Bader's analysis of the density", "program": "our DFT code", "known_error": "In our tests on over 100 crystals, our DFT code's and VASP's mean charges of an element differed by 0.01 e in the median, and by about 0.3 e at most, in perchlorates, where our DFT code's match a calculation with all the electrons."}, "notes": ["Sites are numbered by element in the order of the structure's list, and are given only where an element's atoms differ by 0.05 e or more.", "A Bader charge is not an oxidation state: in a salt it's usually smaller, and in an alloy it also counts how the atoms share the space.", "Our own script averages the atoms' charges, and gives any maximum of the density on a bond between two like atoms of a non-metal or metalloid to those atoms.", "Electrons between the atoms, as in an electride, count as an atom's unless the density has a maximum there."], "structure": {"cell": {"a": 5.133, "b": 7.715, "c": 5.118}, "sites": [["Zn", "4i", 0, 0.3355, 0], ["Ga", "2c", 0.5, 0, 0.5], ["Ga", "4j", 0, 0.167, 0.5], ["Al", "2a", 0, 0, 0]], "relaxed_in": "r²SCAN", "starting_structure": "a calculated one from the Alexandria database"}, "values": {"mean_charges_e": {"Zn": -0.21, "Ga": -0.11, "Al": 0.75}, "charges_of_unlike_sites_e": {"Ga1": -0.02, "Ga2": -0.15}, "mean_basin_volumes_Å3": {"Zn": 17.1, "Ga": 17.7, "Al": 14.0}}, "ground_state": {"method": "r²SCAN", "program": "our DFT code", "energy_above_hull_meV_per_atom": 142, "magnetic_order": "none"}, "run_times": {"this_property": ["Our DFT code, r²SCAN single point with Bader charges (6 atoms, 960 k-points): 18 s on 4 vCPUs (AMD EPYC)."]}}